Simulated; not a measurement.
{"series": "A radical breaks one of a surface atom's bonds (the etchant: X; the surface: Si(100)-(2×1), with one X on each dimer atom; the site: 1; the bond: to *Si (a back bond); the atom's end groups: X₃; the atom's bonds to the solid: 1; the atom that the radical attacks: the reacting one; the earlier steps: 2 × X₂)", "what_changes": "the halogen X", "about": "These values are gathered from the members' own records, and the series may have further members that aren't given here. A pair of members is compared in the methods that have both. The methods disagree on it if two put it in opposite orders, each by more than any stated margin, and it's otherwise too close to tell if one is within that margin. Signs are counted likewise. A percentage is null where the mean size is within the margin. Agreement between methods doesn't show that they're right.", "quantities": [{"quantity": "the largest rise on the whole way from the reactants to the products, any desorption included, in eV", "methods_and_checks": ["Plane-wave PAW DFT on slabs in the DFT code, with no zero-point terms. A learned potential proposed the structures, r²SCAN+rVV10 converged them, and any other method is a single point on those. For five abstractions of H from silanes and germane by H or Br atoms in the gas, whose measured activation energies are 0.03 to 0.22 eV, r²SCAN+rVV10 and HSE06-D3(BJ) gave no barrier, and CCSD(T) on r²SCAN+rVV10's paths was 67% too low, so all missed our mark. The highest step of one atom's removal didn't predict the measured activation energies of eight whole etches of Si and SiO₂, and missed our mark. Three of those, all by halogens or their atoms, had a stage for which no path to a stable product was found, and the other five were off by 0.8 eV on average (about 80%). RPBE has no dispersion term, so can put a state that dispersion binds, as it does a large adsorbed molecule, far too high. The methods' agreement is therefore also counted without it. A value “on a cluster” is a hybrid's on the slab, corrected to the named method on a cluster that is cut from it, and so isn't independent of that hybrid's."], "members": [{"member": "F", "note": "No saddle was found. Its own record lists a doubt. Earlier steps left its group in a pit, and the value includes the relief of any strain there.", "r²SCAN+rVV10": 0.48, "CCSD(T) on a cluster": 0.37, "HSE06-D3(BJ)": 0.4, "rev-vdW-DF2": 0.34, "RPBE": 0.0, "ωB97M-V on a cluster": 0.38}, {"member": "Cl", "note": "Its own record lists a doubt. Earlier steps left its group in a pit, and the value includes the relief of any strain there. Its layer is crowded, and the value includes that strain or its relief. Its path was found by leading the etchant in along one line, and a free one may react elsewhere first.", "r²SCAN+rVV10": 0.44, "CCSD(T) on a cluster": 0.62, "HSE06-D3(BJ)": 0.62, "rev-vdW-DF2": 0.34, "RPBE": 0.48, "ωB97M-V on a cluster": 0.63}], "agreement": {"margin": 0.03, "all methods but CCSD(T) on a cluster and RPBE and ωB97M-V on a cluster": {"on_each_member's_sign": {"agree": 2, "disagree": 0}, "on_each_pair's_order": {"agree": 0, "disagree": 1}}, "all methods": {"on_each_member's_sign": {"agree": 1, "disagree": 0, "too_close_to_tell": 1}, "on_each_pair's_order": {"agree": 0, "disagree": 1}}, "HSE06-D3(BJ) against r²SCAN+rVV10": {"on_each_member's_sign": {"agree": 2, "disagree": 0}, "on_each_pair's_order": {"agree": 0, "disagree": 1}, "mean_difference": 0.05, "mean_absolute_difference_as_percent_of_the_mean_size": 28.3, "mean_absolute_difference_in_changes_between_members_as_percent_of_their_mean_size": 650.0}, "rev-vdW-DF2 against r²SCAN+rVV10": {"on_each_member's_sign": {"agree": 2, "disagree": 0}, "on_each_pair's_order": {"agree": 0, "disagree": 0, "too_close_to_tell": 1}, "mean_difference": -0.12, "mean_absolute_difference_as_percent_of_the_mean_size": 26.1, "mean_absolute_difference_in_changes_between_members_as_percent_of_their_mean_size": 100.0}, "CCSD(T) on a cluster against r²SCAN+rVV10": {"on_each_member's_sign": {"agree": 2, "disagree": 0}, "on_each_pair's_order": {"agree": 0, "disagree": 1}, "mean_difference": 0.035, "mean_absolute_difference_as_percent_of_the_mean_size": 31.5, "mean_absolute_difference_in_changes_between_members_as_percent_of_their_mean_size": 725.0}, "RPBE against r²SCAN+rVV10": {"on_each_member's_sign": {"agree": 1, "disagree": 0, "too_close_to_tell": 1}, "on_each_pair's_order": {"agree": 0, "disagree": 1}, "mean_difference": -0.22, "mean_absolute_difference_as_percent_of_the_mean_size": 56.5, "mean_absolute_difference_in_changes_between_members_as_percent_of_their_mean_size": 1300.0}, "ωB97M-V on a cluster against r²SCAN+rVV10": {"on_each_member's_sign": {"agree": 2, "disagree": 0}, "on_each_pair's_order": {"agree": 0, "disagree": 1}, "mean_difference": 0.045, "mean_absolute_difference_as_percent_of_the_mean_size": 31.5, "mean_absolute_difference_in_changes_between_members_as_percent_of_their_mean_size": 725.0}}}, {"quantity": "the reaction energy, in eV", "methods_and_checks": ["Plane-wave PAW DFT on slabs in the DFT code, with no zero-point terms. A learned potential proposed the structures, r²SCAN+rVV10 converged them, and any other method is a single point on those. For five abstractions of H from silanes and germane by H or Br atoms in the gas, whose measured activation energies are 0.03 to 0.22 eV, r²SCAN+rVV10 and HSE06-D3(BJ) gave no barrier, and CCSD(T) on r²SCAN+rVV10's paths was 67% too low, so all missed our mark. The highest step of one atom's removal didn't predict the measured activation energies of eight whole etches of Si and SiO₂, and missed our mark. Three of those, all by halogens or their atoms, had a stage for which no path to a stable product was found, and the other five were off by 0.8 eV on average (about 80%). RPBE has no dispersion term, so can put a state that dispersion binds, as it does a large adsorbed molecule, far too high. The methods' agreement is therefore also counted without it. A value “on a cluster” is a hybrid's on the slab, corrected to the named method on a cluster that is cut from it, and so isn't independent of that hybrid's."], "members": [{"member": "F", "note": "Its own record lists a doubt. Earlier steps left its group in a pit, and the value includes the relief of any strain there.", "r²SCAN+rVV10": -4.32, "CCSD(T) on a cluster": -4.48, "HSE06-D3(BJ)": -4.24, "rev-vdW-DF2": -4.55, "RPBE": -5.11, "ωB97M-V on a cluster": -4.34}, {"member": "Cl", "note": "Its own record lists a doubt. Earlier steps left its group in a pit, and the value includes the relief of any strain there. Its layer is crowded, and the value includes that strain or its relief.", "r²SCAN+rVV10": -4.49, "HSE06-D3(BJ)": -4.2, "rev-vdW-DF2": -4.28, "RPBE": -5.95}], "agreement": {"margin": 0.03, "all methods but CCSD(T) on a cluster and RPBE and ωB97M-V on a cluster": {"on_each_member's_sign": {"agree": 2, "disagree": 0}, "on_each_pair's_order": {"agree": 0, "disagree": 1}}, "all methods": {"on_each_member's_sign": {"agree": 2, "disagree": 0}, "on_each_pair's_order": {"agree": 0, "disagree": 1}}, "HSE06-D3(BJ) against r²SCAN+rVV10": {"on_each_member's_sign": {"agree": 2, "disagree": 0}, "on_each_pair's_order": {"agree": 0, "disagree": 1}, "mean_difference": 0.185, "mean_absolute_difference_as_percent_of_the_mean_size": 4.2, "mean_absolute_difference_in_changes_between_members_as_percent_of_their_mean_size": 123.5}, "rev-vdW-DF2 against r²SCAN+rVV10": {"on_each_member's_sign": {"agree": 2, "disagree": 0}, "on_each_pair's_order": {"agree": 0, "disagree": 1}, "mean_difference": -0.01, "mean_absolute_difference_as_percent_of_the_mean_size": 5.0, "mean_absolute_difference_in_changes_between_members_as_percent_of_their_mean_size": 258.8}, "RPBE against r²SCAN+rVV10": {"on_each_member's_sign": {"agree": 2, "disagree": 0}, "on_each_pair's_order": {"agree": 1, "disagree": 0}, "mean_difference": -1.12, "mean_absolute_difference_as_percent_of_the_mean_size": 25.5, "mean_absolute_difference_in_changes_between_members_as_percent_of_their_mean_size": 394.1}}}]}